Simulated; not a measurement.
{"formula": "Zn2MoO4(TeO3)", "space_group": "P2_1", "property": "relaxed structure and ground state", "method": {"name": "vdW-DF3-opt2", "program": "VASP 6.6.1", "in_general": "The crystal is relaxed with density functional theory in VASP, a plane-wave PAW code, using vdW-DF3-opt2, a nonlocal van der Waals functional, with spin. DFT starts from a learned potential's guess (PET-MAD or PET-OMat) where that lies near the starting structure, and from the starting structure too where the guess goes far. A few collinear magnetic orders are tried wherever a moment survives, and the relaxation keeps the starting symmetry unless such an order lowers it. All this is at 0 K, for perfectly ordered crystals, without zero-point energy, spin–orbit coupling or a Hubbard U. VASP gives the energies, forces and stresses, and our own optimiser moves the atoms and the cell, with the stress corrected for the finite cutoff."}, "structure": {"cell": {"a": 5.174, "b": 8.415, "c": 7.25, "beta": 99.41}, "sites": [["Zn", "2a", 0.0202, 0, 0.2593], ["Zn", "2a", 0.4487, 0.1811, 0.9876], ["Mo", "2a", 0.4233, 0.6729, 0.4859], ["Te", "2a", 0.0129, 0.8936, 0.85], ["O", "2a", 0.1881, 0.3505, 0.956], ["O", "2a", 0.2086, 0.7003, 0.8612], ["O", "2a", 0.2261, 0.5178, 0.5519], ["O", "2a", 0.2414, 0.8513, 0.452], ["O", "2a", 0.2534, 0.9915, 0.0473], ["O", "2a", 0.2836, 0.1984, 0.3437], ["O", "2a", 0.4978, 0.1137, 0.7336]], "relaxed_in": "vdW-DF3-opt2", "starting_structure": "a measured one from the Crystallography Open Database", "before_relaxation": {"space_group": "P2_1", "cell": {"a": 5.178, "b": 8.409, "c": 7.241, "beta": 99.35}, "sites": [["Zn", "2a", 0.022, 0, 0.2605], ["Zn", "2a", 0.4488, 0.1796, 0.9894], ["Mo", "2a", 0.4222, 0.6718, 0.4842], ["Te", "2a", 0.0161, 0.8909, 0.855], ["O", "2a", 0.1885, 0.3497, 0.9567], ["O", "2a", 0.2038, 0.6986, 0.8655], ["O", "2a", 0.2233, 0.5185, 0.551], ["O", "2a", 0.2439, 0.848, 0.4499], ["O", "2a", 0.2551, 0.9883, 0.0461], ["O", "2a", 0.2916, 0.1963, 0.3427], ["O", "2a", 0.4939, 0.1125, 0.7319]]}}, "values": {"volume_Å3_per_atom": 14.16, "density_g_per_cm3": 4.97, "formation_energy_eV_per_atom": -1.675, "band_gap_eV": 3.28, "least_direct_gap_eV": 3.35, "magnetic_order": "none"}, "measured": ["Measured at 293 K: a = 5.178 Å, b = 8.409 Å, c = 7.241 Å and β = 99.35° (Nguyen et al., Inorganic Chemistry, 2011; COD 4325287). The relaxed volume is 0.1% larger. In the measured cell, the relaxed fractional coordinates put every atom within 0.05 Å of its measured place."], "notes_on_the_results": {"notes": ["Relaxed Zn₂MoO₄(TeO₃): space group P2_1, 22 atoms in the primitive cell, 14.16 Å³ per atom, 4.97 g/cm³", "Neighbours: Zn1 has 6 O at 2.02 to 2.18 Å [ZnO₆ octahedron, angles 74 to 107°]. Zn2 has 4 O at 1.93 to 1.98 Å [ZnO₄ tetrahedron, angles 97 to 124°]. Mo has 4 O (2 at 1.77, 1 at 1.78 and 1 at 1.81 Å) [MoO₄ tetrahedron, angles 105 to 111°]. Te has 3 O (1 at 1.91 and 2 at 1.92 Å) [TeO₃ trigonal pyramid]. O1, O2 and O5 have 1 Te at 1.91 to 1.92 Å and 2 Zn at 1.93 to 2.16 Å. O3, O4, O6 and O7 have 1 Mo at 1.77 to 1.81 Å and 1 Zn at 1.98 to 2.18 Å (Mo–O–Zn 121 to 147°). The shortest Zn–Mo distance is 3.48 Å and Zn–Zn 3.54 Å.", "Formation energy: −1.675 eV per atom, from hcp Zn (space group P6_3/mmc), bcc Mo (space group Im-3m), trigonal Te (space group P3_121) and O₂ molecules.", "Magnetism: no moments survive from a start with parallel spins.", "Band gap (vdW-DF3-opt2): 3.28 eV, indirect, from a point near k = (0, 0.33, 0) to Γ. At their nearest, the two edges' k-points lie 0.25 Å⁻¹ apart. The least direct gap is 3.35 eV, at a point near k = (0.01, 0.2, 0). Here k is in the reciprocal axes of the conventional cell."]}, "run_times": {"this_calculation": ["The learned potential PET-MAD, first guess at the structure, which DFT may not use (22 atoms): 12 s on 4 vCPUs (AMD EPYC).", "VASP, vdW-DF3-opt2 single point, 2 runs (22 atoms): 2.6 min (20 k-points, spin-polarised, light settings) and 3.4 min (72 k-points) on 32 vCPUs (AMD EPYC).", "The learned potential PET-OMat, finite-difference Hessian to precondition DFT's relaxation (22 atoms): 13 s on 4 vCPUs (AMD EPYC).", "VASP, vdW-DF3-opt2 relaxation (22 atoms, 20 k-points, 4 steps): 3.0 min on 32 vCPUs (AMD EPYC).", "VASP, vdW-DF3-opt2 single point with band energies (22 atoms, 36 k-points, bands at 138 k-points): 5.8 min on 32 vCPUs (Intel Xeon).", "Together these used 8.0 vCPU-hours."]}}